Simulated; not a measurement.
{"formula": "MoB2", "space_group": "R-3m", "property": "dilute substitutional solute", "of": {"solute": "Cu"}, "method": {"name": "r²SCAN supercell, relaxed in a fixed cell and corrected for its strain", "program": "dft", "known_error": "In pure non-magnetic metals, plain r²SCAN missed 22 measured heats of solution by 0.13 eV on average and up to 0.5, 32 changes of volume by 0.6 Å³ and up to 3.8, with transition metals' the worst, and 18 bindings with a vacancy by 0.07 eV and up to 0.2, and all three heats at saturation were 0.3 to 0.7 eV too high; no compound was checked."}, "notes": ["One atom of Cu took the place of one of Mo or B in a supercell of 96 atoms that repeats every 9.8 Å, and the atoms were relaxed in the fixed cell. Each of three unlike sites was calculated.", "An element's sites are numbered in the order in which the structure lists them."], "values": {"replaces": "Mo", "heat_of_solution_from_its_element_eV": 1.11, "chemical_potential_of_the_replaced_atom_for_that_heat_from_its_element_eV": -1.35, "heat_of_solution_at_saturation_eV": 1.11, "change_of_volume_Å3_per_solute_atom": -0.7}, "structure": {"cell": {"a": 3.014, "c": 20.861}, "sites": [["Mo", "6c", 0, 0, 0.0755], ["B", "6c", 0, 0, 0.1816], ["B", "6c", 0, 0, 0.3322]], "relaxed_in": "r²SCAN", "starting_structure": "a calculated one from the Materials Project"}, "ground_state": {"method": "r²SCAN", "program": "dft", "energy_above_hull_meV_per_atom": 0, "magnetic_order": "none"}, "notes_on_the_results": {"notes": ["Its heat of solution on Mo is 1.11 eV, counted from fcc Cu (space group Fm-3m). That is for the growth of the host that favours the solute most, with a chemical potential, counted from the element at 0 K, of −1.35 eV for Mo, in equilibrium with elemental B. The heat would be 2.23 eV on B1 and 2.90 eV on B2, in the growth that favours each. So those differences needn't be site preferences. The Cu prefers the site of Mo to that of B1 by 1.41 eV where the host is grown poorest in Mo, and the site of Mo to that of B1 by 0.52 eV where it is poorest in B. None of the compounds of Cu that were calculated would form first in that growth, so the heat at saturation is the same. The higher the heat at saturation, the less dissolves.", "With the Cu on Mo, relaxing moves the nearest atoms: 10 B by between 0.04 Å inwards and 0.10 Å outwards. The Cu ends 0.30 Å off the site, and as nearest neighbours has 10 B at 2.01 to 2.53 Å. By the cell's stress and the host's bulk modulus, each atom of Cu would shrink the crystal by 0.7 Å³, or 8% of a mean atom's volume. The Cu has next to no moment.", "On B1 the Cu would change the volume by +6.8 Å³, and has 3 B at 2.01 Å and 1 Mo at 2.35 Å. On B2 it would change the volume by +8.8 Å³, and has 3 B at 1.87 Å.", "No site between the atoms was calculated. Each cell was relaxed again after the Cu had been pushed 0.3 Å off its place, so that no symmetry could hold it. That gained no more than 0.02 eV. A lower form may still have been missed. Zero-point motion and the entropy of vibrations are left out."]}, "run_times": {"this_property": ["Choice of a supercell: 3 s on 16 vCPUs (AMD EPYC).", "r²SCAN single point, 9 runs: from 17 s (6 atoms, 2,800 k-points) to 1.7 min (96 atoms, 175 k-points) on 16 vCPUs (AMD EPYC), summing to 8.2 min.", "r²SCAN relaxation in a fixed cell, 9 runs (96 atoms, 3×3×3 k-mesh): from 30 s (4 steps) to 95 s (6 steps) on 16 vCPUs (AMD EPYC), summing to 8.6 min.", "Together these used 4.5 vCPU-hours.", "Its runs, timed or not, include those on the perfect crystal, but not any shared ones behind its elements' energies and its competing phases."]}}